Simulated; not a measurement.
{"series": "Adatoms on Mo(110) with Pt in a quarter of its top layer", "what_changes": "the adatom", "about": "These values are gathered from the members' own records, and the series may have further members that aren't given here. A pair of members is compared in the methods that have both. The methods disagree on it if two put it in opposite orders, each by more than any stated margin, and it's otherwise too close to tell if one is within that margin. Signs are counted likewise. A percentage is null where the mean size is within the margin. Agreement between methods doesn't show that they're right.", "quantities": [{"quantity": "barrier for hopping, in the easiest direction, in eV", "methods_and_checks": ["Plane-wave PAW in the DFT code. Sites and paths were searched on a learned potential that was corrected to each member's first method, and were converged in every semilocal one, while any hybrid's values are single points. A barrier for hopping is the highest saddle on the lowest route that was found from the adatom's lowest site to a copy of it, less that site's energy. On flat faces, mostly of metals, r²SCAN+rVV10's barriers have a median error of 26% against 87 measurements, which misses our mark of 20%. No strained, capped, alloyed or partly covered metal was among them."], "members": [{"member": "Co", "note": "Its own record lists a doubt.", "r²SCAN+rVV10": 0.652, "PBEsol": 0.816, "RPBE": 0.693}, {"member": "Cu", "r²SCAN+rVV10": 0.419, "PBEsol": 0.443, "RPBE": 0.365}, {"member": "Mo", "r²SCAN+rVV10": 0.975, "PBEsol": 1.045, "RPBE": 0.962}, {"member": "Ru", "r²SCAN+rVV10": 0.988, "PBEsol": 1.087, "RPBE": 1.008}, {"member": "W", "r²SCAN+rVV10": 1.194, "PBEsol": 1.26, "RPBE": 1.179}], "agreement": {"margin": 0.02, "all methods": {"on_each_member's_sign": {"agree": 5, "disagree": 0}, "on_each_pair's_order": {"agree": 9, "disagree": 0, "too_close_to_tell": 1}}, "PBEsol against r²SCAN+rVV10": {"on_each_member's_sign": {"agree": 5, "disagree": 0}, "on_each_pair's_order": {"agree": 9, "disagree": 0, "too_close_to_tell": 1}, "mean_difference": 0.0846, "mean_absolute_difference_as_percent_of_the_mean_size": 10.0, "mean_absolute_difference_in_changes_between_members_as_percent_of_their_mean_size": 16.6}, "RPBE against r²SCAN+rVV10": {"on_each_member's_sign": {"agree": 5, "disagree": 0}, "on_each_pair's_order": {"agree": 9, "disagree": 0, "too_close_to_tell": 1}, "mean_difference": -0.0042, "mean_absolute_difference_as_percent_of_the_mean_size": 3.4, "mean_absolute_difference_in_changes_between_members_as_percent_of_their_mean_size": 11.9}}}, {"quantity": "barrier for exchange with a surface atom, in eV", "methods_and_checks": ["Plane-wave PAW in the DFT code. Sites and paths were searched on a learned potential that was corrected to each member's first method, and were converged in every semilocal one, while any hybrid's values are single points. In an exchange the adatom takes a surface atom's place, and that atom becomes the adatom. On flat faces, mostly of metals, r²SCAN+rVV10's barriers have a median error of 26% against 87 measurements, which misses our mark of 20%. No strained, capped, alloyed or partly covered metal was among them."], "members": [{"member": "Co", "note": "Its own record lists a doubt.", "r²SCAN+rVV10": 0.913, "PBEsol": 0.892, "RPBE": 0.715}, {"member": "Cu", "r²SCAN+rVV10": 0.863, "PBEsol": 0.874, "RPBE": 0.639}, {"member": "Mo", "r²SCAN+rVV10": 1.144, "PBEsol": 1.109, "RPBE": 0.935}, {"member": "Ru", "r²SCAN+rVV10": 0.97, "PBEsol": 1.004, "RPBE": 0.818}, {"member": "W", "r²SCAN+rVV10": 1.158, "PBEsol": 1.126, "RPBE": 0.945}], "agreement": {"margin": 0.02, "all methods": {"on_each_member's_sign": {"agree": 5, "disagree": 0}, "on_each_pair's_order": {"agree": 8, "disagree": 0, "too_close_to_tell": 2}}, "PBEsol against r²SCAN+rVV10": {"on_each_member's_sign": {"agree": 5, "disagree": 0}, "on_each_pair's_order": {"agree": 8, "disagree": 0, "too_close_to_tell": 2}, "mean_difference": -0.0086, "mean_absolute_difference_as_percent_of_the_mean_size": 2.6, "mean_absolute_difference_in_changes_between_members_as_percent_of_their_mean_size": 22.0}, "RPBE against r²SCAN+rVV10": {"on_each_member's_sign": {"agree": 5, "disagree": 0}, "on_each_pair's_order": {"agree": 9, "disagree": 0, "too_close_to_tell": 1}, "mean_difference": -0.199, "mean_absolute_difference_as_percent_of_the_mean_size": 19.7, "mean_absolute_difference_in_changes_between_members_as_percent_of_their_mean_size": 19.4}}}, {"quantity": "adsorption energy, in eV", "methods_and_checks": ["Plane-wave PAW in the DFT code. Sites and paths were searched on a learned potential that was corrected to each member's first method, and were converged in every semilocal one, while any hybrid's values are single points. An adsorption energy is from the clean slab and the free atom, and is negative where the atom binds. Against 26 measured adsorption energies of metal atoms, nearly all on metals, r²SCAN+rVV10's median error is 26% (0.53 eV; always guessing the measured median gives 15%), and it binds too strongly in 21. That misses our mark of 10%."], "members": [{"member": "Co", "note": "Its own record lists a doubt.", "r²SCAN+rVV10": -4.276, "PBEsol": -5.198, "RPBE": -3.89}, {"member": "Cu", "r²SCAN+rVV10": -3.764, "PBEsol": -3.746, "RPBE": -2.899}, {"member": "Mo", "r²SCAN+rVV10": -4.938, "PBEsol": -6.067, "RPBE": -4.755}, {"member": "Ru", "r²SCAN+rVV10": -6.019, "PBEsol": -7.102, "RPBE": -5.623}, {"member": "W", "r²SCAN+rVV10": -6.676, "PBEsol": -7.568, "RPBE": -6.219}], "agreement": {"margin": 0.02, "all methods": {"on_each_member's_sign": {"agree": 5, "disagree": 0}, "on_each_pair's_order": {"agree": 10, "disagree": 0}}, "PBEsol against r²SCAN+rVV10": {"on_each_member's_sign": {"agree": 5, "disagree": 0}, "on_each_pair's_order": {"agree": 10, "disagree": 0}, "mean_difference": -0.802, "mean_absolute_difference_as_percent_of_the_mean_size": 15.8, "mean_absolute_difference_in_changes_between_members_as_percent_of_their_mean_size": 32.8}, "RPBE against r²SCAN+rVV10": {"on_each_member's_sign": {"agree": 5, "disagree": 0}, "on_each_pair's_order": {"agree": 10, "disagree": 0}, "mean_difference": 0.457, "mean_absolute_difference_as_percent_of_the_mean_size": 8.9, "mean_absolute_difference_in_changes_between_members_as_percent_of_their_mean_size": 19.0}}}]}